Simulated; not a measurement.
{"formula": "C6H15BrN2O4", "space_group": "P2_1", "property": "refractive index and optical absorption", "method": {"name": "r²SCAN+rVV10 by independent particles, moved to HSE06's gap, without excitons, local fields, phonons or spin–orbit coupling", "program": "dft", "known_error": "In our tests on three crystals of molecules or rare-gas atoms the refractive index was 6 to 9% too high, partly because their relaxed cells are denser than the measured ones."}, "notes": ["The onsets rest on HSE06's gap, which is too narrow in such crystals, and leave out excitons, which lower a real edge and so take back much of that error, or reverse it. In our two tests, that gap lay 0.3 and 0.4 eV above the measured edge of absorption.", "The remaining notes are on the crystal's structure and ground state.", "In a crystal of molecules, the gap in r²SCAN+rVV10 was typically 35 to 45% narrower than by G₀W₀ in our tests."], "values": {"refractive_index_at_long_wavelengths": 1.58, "electronic_permittivity": 2.49, "refractive_index_at_589_nm": 1.59, "birefringence_at_long_wavelengths": 0.009, "birefringence_at_589_nm": 0.009, "abbe_number": 57, "onset_of_direct_absorption_at_1_per_μm_eV": 6.72, "onset_above_band_gap_eV": 0.1, "onset_of_direct_absorption_at_10_per_μm_eV": 7.46, "direct_absorption_at_589_nm_per_μm": 0, "efficiency_of_an_ideal_solar_cell_0.5_μm_thick_by_direct_absorption_percent": 0.0}, "structure": {"cell": {"a": 9.123, "b": 5.158, "c": 11.088, "beta": 91.1}, "sites": [["C", "2a", 0.1182, 0.0384, 0.3869], ["C", "2a", 0.1166, 0.0037, 0.8859], ["C", "2a", 0.2761, 0.9729, 0.3601], ["C", "2a", 0.2692, 0, 0.9432], ["C", "2a", 0.2974, 0.7023, 0.3086], ["C", "2a", 0.2959, 0.2356, 0.0233], ["H", "2a", 0.0519, 0.0183, 0.305], ["H", "2a", 0.0357, 1.0065, 0.9568], ["H", "2a", 0.0745, 0.9094, 0.4556], ["H", "2a", 0.1005, 0.1751, 0.8293], ["H", "2a", 0.1104, 0.2383, 0.4187], ["H", "2a", 0.0978, 0.8312, 0.8308], ["H", "2a", 0.2208, 0.4651, 0.1764], ["H", "2a", 0.285, 0.826, 0.998], ["H", "2a", 0.3177, 0.1094, 0.2938], ["H", "2a", 0.351, 0.8527, 0.5307], ["H", "2a", 0.3485, 0.174, 0.5138], ["H", "2a", 0.3804, 0.1596, 0.7982], ["H", "2a", 0.3708, 0.8362, 0.7941], ["H", "2a", 0.4794, 0.9984, 0.4478], ["H", "2a", 0.4864, -0.0175, 0.894], ["O", "2a", 0.2062, 0.6542, 0.2212], ["O", "2a", 0.2176, 0.2422, 0.1164], ["O", "2a", 0.3943, 0.5564, 0.3475], ["O", "2a", 0.3883, 0.401, 0.9933], ["N", "2a", 0.37, 0.0016, 0.4702], ["N", "2a", 0.3845, -0.0056, 0.85], ["Br", "2a", 0.2962, 0.5065, 0.6546]], "relaxed_in": "r²SCAN+rVV10", "starting_structure": "a measured one from the Crystallography Open Database"}, "ground_state": {"method": "r²SCAN+rVV10", "program": "dft", "energy_above_hull_meV_per_atom": 99, "magnetic_order": "none"}, "notes_on_the_results": {"notes": ["Every transition is moved up by 1.19 eV, which makes the least direct gap 6.63 eV, as in HSE06. That is also its band gap.", "The transition across r²SCAN+rVV10's least direct gap, at Γ, is forbidden or nearly so: its Kane energy 2|p|²/m is under 0.01 eV. The first transition at that point whose mean Kane energy is 1 eV or more lies 1.46 eV higher.", "The polarisations' onsets lie close together: their spread, from where one reaches 1 per μm to where all do, is 0.06 eV.", "Up to 14 eV, the mean ε₂, smoothed by 0.1 eV, has peaks of 3.3 at 8.2 eV, 2.5 at 9.6 eV and 3.0 at 10.5 eV.", "The remaining notes are on the crystal's structure and ground state.", "Its volume ends 5% smaller than in the measured structure from which it began. The calculation leaves out thermal and zero-point expansion."]}, "run_times": {"this_property": ["HSE06 single point with band energies (56 atoms, 12 k-points, bands at 5 k-points): 32 s on 16 vCPUs (AMD EPYC).", "r²SCAN+rVV10 single point with independent-particle optics (56 atoms, 36 k-points, 18-point k-mesh for the optics, 210 bands, k·p interpolation between the k-points): 32 s on 16 vCPUs (AMD EPYC).", "r²SCAN+rVV10 single point with independent-particle optics (56 atoms, 36 k-points, 1 k-point for the optics, 89 empty bands): 32 s on 16 vCPUs (AMD EPYC).", "Together these used 26 vCPU-minutes."]}}